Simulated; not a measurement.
{"property": "hyperfine couplings of a paramagnetic defect, as ESR and ENDOR would see them", "host": "Hf₀.₅Zr₀.₅O₂ in hafnia's polar orthorhombic form, with Hf and Zr in alternate (001) planes", "formula": "HfZrO4", "defect": "Al on a site of Zr next to Ga on a site of Hf", "symbol": "Al_Zr–Ga_Hf", "charge": -1, "spin_S": "1/2", "method": "Every coupling is calculated by DFT, and not measured, in the plane-wave PAW program VASP 6.6.1 (a patched build), with the tensors as in Szász, Hornos, Marsman and Gali (Phys. Rev. B 88, 075202). Each is under its method's name: the screened hybrid HSE06; DD-PBE0, an unscreened hybrid with a share of 1/ε∞ = 0.205 of exact exchange (with ε∞ from r²SCAN in our DFT code); the meta-GGA r²SCAN; or the GGA PBEsol. With less exact exchange a trapped carrier tends to spread further. The cell has 144 sites, on r²SCAN's lattice from our DFT code, with the Γ point alone, a cutoff of 405 eV and the PAW files Al_GW, Ga_d_GW, Hf_sv, O and Zr_sv_GW. The starting structure and the spin came from an earlier search over sites, shapes and spins, in r²SCAN and HSE06 in our DFT code. HSE06 relaxed it at that spin, aiming at forces under 0.05 eV/Å. Each method was then made self-consistent at that one structure and spin, from HSE06's orbitals. The contact term includes VASP's perturbative term for the core's polarisation at O, which VASP finds with a GGA's potential in every method. It leaves out the frozen core's polarisation at Al, Ga, Hf and Zr. No quadrupole coupling is given for Hf, as the field gradient there depends too much on the PAW file or on spin–orbit coupling. The calculation is scalar-relativistic, with no spin–orbit coupling, and so has no g shift and no orbital term. It has no vibrations either. Nuclear spins, moments and abundances are from EasySpin's table, after Stone (IAEA INDC(NDS)-0658 and 0650).", "lab_check": "For nuclei other than transition-metal guests' own, the method passed its check against 73 measured couplings of 45 centres: HSE06's median error in a coupling's size was 7%, with 65 within 30%. DD-PBE0's was 7%, r²SCAN's 10% and PBEsol's 19%. HSE06's median error in 16 measured quadrupole couplings' sizes was 8%, and 58 of 71 centres had the point group of their source's model. Signs weren't checked, and many of the measured values were read from abstracts or from others' tables. Another 8 measured centres have no finished calculation.", "known_error": "In tests in HSE06 on a few centres, the largest coupling of the atom with the most spin changed by up to 7% in a cell twice as large (5 centres, in SiC, AlN, Si₃N₄ and HfO₂), by up to 3% with a higher cutoff and finer grids (9 centres), and by under 1% when relaxed further (10). In the first two of those tests, weaker couplings changed by up to 11% and 6%. All of those were at the Γ point. For five more centres in smaller cells of InGaZnO₄, In₂O₃ and ZnO, three of them at a mean-value point, the higher cutoff and finer grids changed none by over 4%. In narrower gaps the spin reaches further, and the errors are larger: for Se⁺ in Si, in PBEsol, 512 sites on a mesh changed the nearest Si's coupling by about 20%, and a weaker one by over a factor of two. Each PAW file was tested on a few small radicals or free ions, against all-electron X2C in PySCF in the same functional, with the coupling's operator by our own code. Each isotope below has VASP's error in a for the worst test with s-like spin, and for the worst with pure p or d spin, whose a comes from polarisation alone, where there was such a test. Those errors are percentages of the all-electron HSE06 value, and a positive one lies on the side away from zero. With p or d spin, much of r²SCAN's and PBEsol's difference from HSE06 in a is this error in the core's treatment, so b and the atoms' spins compare the functionals more fairly. The field gradients weren't tested in that way. Quadrupole couplings of B, Zn, Ga, Ge and In may be somewhat off. Searching 61 defects again, with three times the random moves, found a lower state at 7 of their 183 stable charges (4%).", "definitions": "Couplings are for H = S·A·I, with the state's whole spin S, and include the sign of the isotope's magnetic moment. The isotropic part a is the contact term. The axial part b is half of the dipolar principal value of largest size, so an axial tensor has a + 2b along its axis and a − b across it. At g = 2, 28.0 MHz splits a line by 1 mT. Vzz is the electric field gradient's principal value of largest size, and η is |Vxx − Vyy|/|Vzz|. In the methods other than HSE06, b and Vzz are from the principal values whose axes lie nearest to HSE06's. An atom's spin is the net spin, in electrons, of all the space that is nearer to it than to any other atom, so a vacancy's is shared among its neighbours. The parts by angular momentum are those within its PAW sphere, which misses much of a diffuse orbital and can take in some of a neighbour's. Places are in Å from the defect's middle. They and the axes are in the Cartesian frame of the primitive cell below. A small v is a vacancy.", "notes": ["In the search this charge was never the lowest, at any Fermi level in the gap, so it would be seen only out of equilibrium, as after light or irradiation.", "The quadrupole coupling of Al may be somewhat too small, through its PAW file.", "A small a of Zr is rough, and wasn't used in finding the point group. The couplings were calculated with VASP's fine grid doubled. "], "structure_in_HSE06": {"in_words": "One Al lies 0.38 Å from a 7-fold site of Zr, with 6 O at 1.92 to 2.00 Å. One Ga lies on a 7-fold site of Hf, with 6 O at 1.92 to 2.31 Å. Those two atoms are 3.91 Å apart.", "atoms_as_element_x_y_z_spin": ["Al -0.35 1.33 1.39 -0.01", "Ga 0.35 -1.33 -1.39 0.00", "O -0.67 0.28 2.96 0.01", "O -0.65 0.11 -2.16 0.00", "O 1.13 2.25 2.25 0.00", "O -1.41 2.59 2.41 0.00", "O 0.70 -0.05 0.50 0.87", "O -1.79 0.30 0.52 0.05", "O -1.01 2.55 -0.06 0.00", "O 1.95 -0.36 -2.13 0.00", "O -1.04 -2.32 -0.28 0.01", "O 1.19 -2.71 -2.64 0.00", "O 1.52 -2.58 -0.14 0.00", "O -1.53 -2.58 -2.82 0.00", "O 1.67 2.46 -0.31 0.01"]}, "spin_on_all_atoms_by_element": {"HSE06": {"Al": -0.01, "Ga": 0.0, "Hf": 0.0, "O": 1.02, "Zr": -0.01}, "DD-PBE0": {"Al": -0.01, "Ga": 0.0, "Hf": 0.0, "O": 1.02, "Zr": -0.01}, "r²SCAN": {"Al": -0.01, "Ga": 0.0, "Hf": 0.0, "O": 1.03, "Zr": -0.01}, "PBEsol": {"Al": -0.01, "Ga": 0.0, "Hf": 0.0, "O": 1.02, "Zr": -0.01}}, "isotopes": {"²⁷Al": {"I": "5/2", "γ/2π_MHz/T": 11.103, "Q_barn": 0.1466, "natural_abundance_percent": 100.0, "tests_on_radicals": {"with s-like spin": {"all_electron_a_in_HSE06_MHz": 640, "VASP's_error_percent": {"HSE06": -1, "r²SCAN": -5, "PBEsol": 0}}, "with pure p spin": {"all_electron_a_in_HSE06_MHz": -118, "VASP's_error_percent": {"HSE06": 4, "r²SCAN": 11, "PBEsol": -4}}, "VASP's_error_in_b_in_HSE06_percent": 0}}, "⁶⁹Ga": {"I": "3/2", "γ/2π_MHz/T": 10.248, "Q_barn": 0.171, "natural_abundance_percent": 60.108, "tests_on_radicals": {"with s-like spin": {"all_electron_a_in_HSE06_MHz": 1783, "VASP's_error_percent": {"HSE06": -1, "r²SCAN": -3, "PBEsol": 0}}, "with pure p spin": {"all_electron_a_in_HSE06_MHz": -310, "VASP's_error_percent": {"HSE06": 22, "r²SCAN": 31, "PBEsol": 5}}, "VASP's_error_in_b_in_HSE06_percent": -2}}, "¹⁷O": {"I": "5/2", "γ/2π_MHz/T": -5.774, "Q_barn": -0.0256, "natural_abundance_percent": 0.038, "tests_on_radicals": {"with s-like spin": {"all_electron_a_in_HSE06_MHz": -275, "VASP's_error_percent": {"HSE06": 3, "r²SCAN": 15, "PBEsol": 6}}, "with pure p spin": {"all_electron_a_in_HSE06_MHz": -58.8, "VASP's_error_percent": {"HSE06": 5, "r²SCAN": 69, "PBEsol": 19}}, "VASP's_error_in_b_in_HSE06_percent": 2}}, "⁹¹Zr": {"I": "5/2", "γ/2π_MHz/T": -3.975, "Q_barn": -0.176, "natural_abundance_percent": 11.22, "tests_on_radicals": {"with pure d spin": {"all_electron_a_in_HSE06_MHz": 241, "VASP's_error_percent": {"HSE06": 16, "r²SCAN": 58}}, "with s-like spin": {"all_electron_a_in_HSE06_MHz": -255, "VASP's_error_percent": {"HSE06": -12, "r²SCAN": -9, "PBEsol": -10}}, "VASP's_error_in_b_in_HSE06_percent": 0}}, "¹⁷⁷Hf": {"I": "7/2", "γ/2π_MHz/T": 1.728, "Q_barn": 3.37, "natural_abundance_percent": 18.6, "tests_on_radicals": {"with pure d spin": "none", "with s-like spin": {"all_electron_a_in_HSE06_MHz": 511, "VASP's_error_percent": {"HSE06": 10, "r²SCAN": 10, "PBEsol": 12}}, "VASP's_error_in_b_in_HSE06_percent": -7}}}, "about_the_shells": "No symmetry was imposed on the runs. The approximate point group has those of the crystal's operations that keep the nearby atoms within 0.07 Å (0.2 Å in a flexible network, if its bonds match), and the main spins and their couplings within 15%, in HSE06 or on a mesh if one was run. Spins and tensors are averaged over it, since the supercell and its k-point often have less symmetry than the defect. Where they split like nuclei by more than that, the group found is too low. A shell is the nuclei of one element that lie about as far from the defect's middle and whose principal values match within about 5% of the largest, by symmetry or by chance. Its values are their mean, and its place, neighbours and axis are those of one of them. Only the defect's own atoms, those with the most spin and the most strongly coupled are given, and none that lies nearly as close to the defect's image in the next cell. The values are for one frozen structure, whose spin can be gathered on fewer atoms than ESR finds. A real centre that hops or tunnels between like distortions shows their average, and one on another of the host's sites may differ.", "approximate_point_group": "C1", "shells": [{"nucleus": "²⁷Al", "count": 1, "role": "the defect's own", "place_Å": "-0.35 1.33 1.39", "from_the_nearest_atom_with_the_most_spin_Å": 1.95, "neighbours": "6 O at 1.92 to 2.00 Å", "spin_on_each_atom": {"HSE06": -0.007, "DD-PBE0": -0.007, "r²SCAN": -0.008, "PBEsol": -0.006}, "spin_in_its_sphere_in_HSE06": {"s": -0.003, "p": -0.004, "d": -0.001}, "isotropic_a_MHz": {"HSE06": -24.5, "DD-PBE0": -24.1, "r²SCAN": -24.4, "PBEsol": -23.1}, "axial_b_MHz": {"HSE06": 1.04, "DD-PBE0": 1.03, "r²SCAN": 0.85, "PBEsol": 0.79}, "principal_values_in_HSE06_MHz": [-25.7, -25.4, -22.4], "axis_of_b_in_HSE06": "-0.50 0.79 0.36", "quadrupole_coupling_eQVzz/h_MHz": {"HSE06": 2.85, "DD-PBE0": 2.85, "r²SCAN": 2.73, "PBEsol": 2.92}, "η_in_HSE06": 0.65}, {"nucleus": "⁶⁹Ga", "count": 1, "role": "the defect's own", "place_Å": "0.35 -1.33 -1.39", "from_the_nearest_atom_with_the_most_spin_Å": 2.31, "neighbours": "5 O at 1.92 to 2.12 Å", "spin_on_each_atom": {"HSE06": -0.004, "DD-PBE0": -0.004, "r²SCAN": -0.004, "PBEsol": -0.003}, "spin_in_its_sphere_in_HSE06": {"s": -0.001, "p": -0.002}, "isotropic_a_MHz": {"HSE06": -22.3, "DD-PBE0": -22.5, "r²SCAN": -23.4, "PBEsol": -25.7}, "axial_b_MHz": {"HSE06": -0.25, "DD-PBE0": -0.25, "r²SCAN": -0.25, "PBEsol": -0.16}, "principal_values_in_HSE06_MHz": [-22.8, -22.2, -21.8], "quadrupole_coupling_eQVzz/h_MHz": {"HSE06": 35.0, "DD-PBE0": 34.7, "r²SCAN": 33.7, "PBEsol": 31.7}, "η_in_HSE06": 0.3}, {"nucleus": "¹⁷O", "count": 1, "role": "the one with the most spin in HSE06", "place_Å": "0.70 -0.05 0.50", "neighbours": "1 Al at 1.95 Å and 1 Zr at 2.42 Å", "spin_on_each_atom": {"HSE06": 0.874, "DD-PBE0": 0.855, "r²SCAN": 0.814, "PBEsol": 0.689}, "spin_in_its_sphere_in_HSE06": {"s": 0.013, "p": 0.701}, "isotropic_a_MHz": {"HSE06": -52.4, "DD-PBE0": -48.4, "r²SCAN": -102, "PBEsol": -29.8}, "core's_part_of_a_in_HSE06_MHz": 111, "axial_b_MHz": {"HSE06": -129, "DD-PBE0": -127, "r²SCAN": -122, "PBEsol": -102}, "principal_values_in_HSE06_MHz": [-311, 77.4, 76.8], "axis_of_b_in_HSE06": "0.82 0.53 -0.21", "quadrupole_coupling_eQVzz/h_MHz": {"HSE06": -14.1, "DD-PBE0": -13.8, "r²SCAN": -13.0, "PBEsol": -10.1}, "η_in_HSE06": 0.28}, {"nucleus": "¹⁷O", "count": 1, "place_Å": "3.30 0.29 0.36", "from_the_nearest_atom_with_the_most_spin_Å": 2.63, "neighbours": "2 Zr at 2.01 to 2.24 Å and 1 Hf at 2.13 Å", "spin_on_each_atom": {"HSE06": 0.054, "DD-PBE0": 0.059, "r²SCAN": 0.071, "PBEsol": 0.097}, "spin_in_its_sphere_in_HSE06": {"s": 0.002, "p": 0.049}, "isotropic_a_MHz": {"HSE06": -12.0, "DD-PBE0": -11.5, "r²SCAN": -15.4, "PBEsol": -8.73}, "core's_part_of_a_in_HSE06_MHz": 8.08, "axial_b_MHz": {"HSE06": -9.75, "DD-PBE0": -10.5, "r²SCAN": -12.3, "PBEsol": -15.5}, "principal_values_in_HSE06_MHz": [-31.5, -2.34, -2.08], "axis_of_b_in_HSE06": "0.99 -0.11 -0.06", "quadrupole_coupling_eQVzz/h_MHz": {"HSE06": 1.63, "DD-PBE0": 1.62, "r²SCAN": 1.58, "PBEsol": 1.66}, "η_in_HSE06": 0.42}, {"nucleus": "¹⁷O", "count": 1, "place_Å": "-1.79 0.30 0.52", "from_the_nearest_atom_with_the_most_spin_Å": 2.52, "neighbours": "1 Al at 1.98 Å, 1 Zr at 2.02 Å and 1 Hf at 2.10 Å", "spin_on_each_atom": {"HSE06": 0.052, "DD-PBE0": 0.059, "r²SCAN": 0.074, "PBEsol": 0.107}, "spin_in_its_sphere_in_HSE06": {"s": 0.002, "p": 0.046}, "isotropic_a_MHz": {"HSE06": -11.9, "DD-PBE0": -11.7, "r²SCAN": -15.9, "PBEsol": -9.94}, "core's_part_of_a_in_HSE06_MHz": 7.63, "axial_b_MHz": {"HSE06": -9.42, "DD-PBE0": -10.4, "r²SCAN": -12.7, "PBEsol": -16.9}, "principal_values_in_HSE06_MHz": [-30.8, -2.57, -2.42], "axis_of_b_in_HSE06": "0.94 -0.34 -0.05", "quadrupole_coupling_eQVzz/h_MHz": {"HSE06": -1.52, "DD-PBE0": -1.48, "r²SCAN": -1.39, "PBEsol": -1.37}, "η_in_HSE06": 0.77}, {"nucleus": "¹⁷O", "count": 1, "place_Å": "1.67 2.46 -0.31", "from_the_nearest_atom_with_the_most_spin_Å": 2.82, "neighbours": "1 Zr at 2.02 Å and 2 Hf at 2.02 to 2.11 Å", "spin_on_each_atom": {"HSE06": 0.015, "DD-PBE0": 0.016, "r²SCAN": 0.018, "PBEsol": 0.021}, "spin_in_its_sphere_in_HSE06": {"s": 0.001, "p": 0.013}, "isotropic_a_MHz": {"HSE06": -3.44, "DD-PBE0": -3.14, "r²SCAN": -3.75, "PBEsol": -1.49}, "core's_part_of_a_in_HSE06_MHz": 2.2, "axial_b_MHz": {"HSE06": -2.98, "DD-PBE0": -3.1, "r²SCAN": -3.38, "PBEsol": -3.6}, "principal_values_in_HSE06_MHz": [-9.4, -0.51, -0.4], "axis_of_b_in_HSE06": "0.47 0.85 -0.24", "quadrupole_coupling_eQVzz/h_MHz": {"HSE06": -1.03, "DD-PBE0": -1.03, "r²SCAN": -1.07, "PBEsol": -0.97}, "η_in_HSE06": 0.83}, {"nucleus": "⁹¹Zr", "count": 1, "place_Å": "2.59 -1.39 1.19", "from_the_nearest_atom_with_the_most_spin_Å": 2.42, "neighbours": "7 O at 2.01 to 2.42 Å", "spin_on_each_atom": {"HSE06": -0.009, "DD-PBE0": -0.009, "r²SCAN": -0.01, "PBEsol": -0.009}, "spin_in_its_sphere_in_HSE06": {"s": -0.002, "d": -0.006}, "isotropic_a_MHz": {"HSE06": 6.85, "DD-PBE0": 6.56, "r²SCAN": 7.1, "PBEsol": 6.39}, "axial_b_MHz": {"HSE06": 0.28, "DD-PBE0": 0.25, "r²SCAN": 0.29, "PBEsol": 0.19}, "principal_values_in_HSE06_MHz": [7.41, 6.77, 6.38], "axis_of_b_in_HSE06": "0.80 -0.58 0.15", "quadrupole_coupling_eQVzz/h_MHz": {"HSE06": -37.3, "DD-PBE0": -36.9, "r²SCAN": -35.2, "PBEsol": -33.0}, "η_in_HSE06": 0.65}, {"nucleus": "¹⁷⁷Hf", "count": 1, "place_Å": "2.87 1.31 -1.46", "from_the_nearest_atom_with_the_most_spin_Å": 3.23, "neighbours": "7 O at 2.02 to 2.27 Å", "spin_on_each_atom": {"HSE06": -0.002, "DD-PBE0": -0.002, "r²SCAN": -0.002, "PBEsol": -0.002}, "spin_in_its_sphere_in_HSE06": {"d": -0.002}, "isotropic_a_MHz": {"HSE06": -1.74, "DD-PBE0": -1.57, "r²SCAN": -1.46, "PBEsol": -1.05}, "axial_b_MHz": {"HSE06": -0.04, "DD-PBE0": -0.03, "r²SCAN": -0.04, "PBEsol": -0.1}, "principal_values_in_HSE06_MHz": [-1.81, -1.71, -1.7]}], "agreement_between_methods": {"about": "Each is against HSE06. The overlap is 1 − Σ|s − s′|/Σ(|s| + |s′|) over all atoms, and is 1 where their spins are the same. The counts and the mean are over the shells above that have a principal value of 5 MHz or more in HSE06, and the mean is of the changes' sizes, in the principal value whose axis lies nearest to that of HSE06's largest. DD-PBE0 has nearly HSE06's share of exact exchange in this host, so their agreement is little test.", "DD-PBE0": {"overlap_of_the_atoms'_spins": 0.98, "shells_with_the_same_sign_of_a": "7 of 7", "same_strongest_shell": true, "mean_change_in_the_largest_principal_value_percent": 3}, "r²SCAN": {"overlap_of_the_atoms'_spins": 0.94, "shells_with_the_same_sign_of_a": "7 of 7", "same_strongest_shell": true, "mean_change_in_the_largest_principal_value_percent": 13}, "PBEsol": {"overlap_of_the_atoms'_spins": 0.82, "shells_with_the_same_sign_of_a": "7 of 7", "same_strongest_shell": true, "mean_change_in_the_largest_principal_value_percent": 19}}, "host_crystal": {"space_group": "Pc", "primitive_cell_Å": ["0.0000 5.0511 0.0000", "-0.0077 0.0000 5.0781", "5.2654 0.0000 -0.0080"], "supercell_matrix": [[-2, 1, -1], [1, -2, -1], [-1, -2, 1]], "nearest_image_Å": 12.5}, "run_times": ["a rough start in PBEsol or PBEsol+U, an HSE06 relaxation, and the couplings in HSE06 and then in the three other methods, in VASP (144 atoms): 10,821 s on 16 vCPUs (AMD EPYC)."]}